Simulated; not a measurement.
{"formula": "Ba2SiTe4", "space_group": "Pnma", "property": "orbital make-up of the electronic states", "method": {"name": "r²SCAN+rVV10, with Löwdin's projections of the states", "program": "our DFT code", "known_error": "In our tests on 61 crystals, our DFT code and VASP agreed within 0.05 eV on a centre and 1 point on a share nine times in ten, but another choice of orbitals often changes a share by 10 to 60% of itself, and typically moves a centre by 0.1 eV, or by 0.3 for an early metal's d and 0.7 for a metal's p."}, "notes": ["Our DFT code projects the states on free atoms' orbitals, made orthogonal by Löwdin's method, and our own script averages over energy, so counts and shares are approximate.", "A shell's centre is the mean energy of the middle 80% of its filled states, over all its element's atoms, and its marks are the means around their 10% and 90% points. Its count includes its share of the bonds, so a formally empty shell has one too.", "Energies are from the valence-band top, and states are counted down to −17 eV. A shell may have gaps between its marks, so its centre is a mean and needn't be a level. Weight in a distant band can pull a mark far out, and the centre too.", "The shares of the highest filled and the lowest empty state are means over any states that are degenerate with them. Those within 0.3 eV can differ, since a flatter band nearby can outweigh that state.", "The empty d shell of Ba is projected on for the shares, and not for the counts.", "The d shell of Ba is wide enough to take in part of the neighbours' states, so its weight in the filled states can be too high.", "These states are calculated without spin–orbit coupling, which would split Ba 5p and Te 5p.", "The remaining notes are on the crystal's structure and ground state.", "Without spin–orbit coupling, a narrow gap in r²SCAN+rVV10 of a compound of Sb, Te, Hg or Tl can be too wide as well as too narrow.", "With spin–orbit coupling a gap in r²SCAN+rVV10 is usually too narrow, so it needn't be nearer the real one than the gap without."], "caution": "Some of these results are doubtful; see the notes after them.", "values": {"filled_shells": {"Ba 5p": {"electrons_per_atom": 6.0, "centre_eV": -13.51, "lower_mark_eV": -13.7, "upper_mark_eV": -13.1}, "Si 3p": {"electrons_per_atom": 2.5, "centre_eV": null, "lower_mark_eV": null, "upper_mark_eV": -2.7}, "Te 5s": {"electrons_per_atom": 1.8, "centre_eV": -10.51, "lower_mark_eV": -12.2, "upper_mark_eV": -6.7}, "Te 5p": {"electrons_per_atom": 4.9, "centre_eV": -1.93, "lower_mark_eV": -4.5, "upper_mark_eV": -0.6}}, "shares_within_0.3_eV_of_the_valence_band_top_percent": {"Te 5p": 89, "Ba 5d": 8, "Si 3p": 1, "the rest": 2}, "shares_within_0.3_eV_of_the_conduction_band_bottom_percent": {"Te 5p": 35, "Ba 5d": 15, "Te 5s": 3, "Si 3p": 1, "the rest": 46}, "shares_of_the_highest_filled_state_percent": {"Te 5p": 91, "Ba 5d": 4, "Si 3p": 1, "the rest": 3}, "shares_of_the_lowest_empty_state_percent": {"Te 5p": 34, "Ba 5d": 13, "Te 5s": 3, "Si 3p": 1, "the rest": 49}}, "structure": {"cell": {"a": 9.889, "b": 7.616, "c": 13.791}, "sites": [["Ba", "4c", 0.0195, 0.25, 0.1585], ["Ba", "4c", 0.3864, 0.25, 0.9263], ["Si", "4c", 0.2734, 0.25, 0.5764], ["Te", "4c", 0.0236, 0.25, 0.9008], ["Te", "4c", 0.1855, 0.25, 0.4063], ["Te", "8d", 0.1726, 0.5178, 0.6488]], "relaxed_in": "r²SCAN+rVV10", "starting_structure": "a calculated one from the Open Quantum Materials Database"}, "ground_state": {"method": "r²SCAN+rVV10", "program": "our DFT code", "energy_above_hull_meV_per_atom": 52, "magnetic_order": "none"}, "notes_on_the_results": {"notes": ["Part of Si 3p lies far down, among the s bands, which pull its lower mark down to −10.7 eV, and can pull its centre too, which comes out at −5.29 eV, so neither is given as a value.", "The highest energy at which Ba 5p holds most of the states is −13.31 eV, and the next band begins 0.95 eV above that.", "The rest of the states lies in shells that aren't named, such as most elements' outer s, or in no orbital, as between the atoms. At the conduction-band bottom it is so large that the named shells are a poor description. Most metals' empty p shells aren't projected on, so their neighbours' counts and shares take in part of that weight.", "The remaining notes are on the crystal's structure and ground state.", "Another structure of this formula, one from the Materials Project in space group P2_1/m, lies 48 meV per atom below the crystal.", "The ground state's band edges weren't searched for again with spin–orbit coupling, so its gap with that may be too wide."]}, "run_times": {"this_property": ["Our DFT code, r²SCAN+rVV10 single point with density of states, 2 runs (28 atoms, 36 k-points, 192-point k-mesh for the density of states): 4.4 to 5.5 min each on 16 vCPUs (Intel Xeon).", "Of these, the runs added for the analysis of the shells (methods run: r²SCAN+rVV10) used 70 vCPU-minutes.", "Of these, the runs added for the analysis of the band edges (methods run: r²SCAN+rVV10) used 89 vCPU-minutes.", "A calculation may also rest on runs that weren't added for it."]}}